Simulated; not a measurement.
{"material": "amorphous In₂O₃", "defect": "interstitial Cl", "method": "These results are calculated by density functional theory, in the hybrid HSE06 unless a key names another functional. The film is modelled by 6 periodic cells, with no surface, which were chosen from 8 for a low energy and a wide gap. First the learned potential PET-MAD-S 1.6 quenched them from the melt at about 60 K/ps, with springs to keep hot anions from pairing. r²SCAN then aged each by keeping whichever of over 100 local disturbances lowered it, and r²SCAN+rVV10 relaxed it to zero stress. Plain r²SCAN then relaxed its atoms once more. Each site is a random hollow of a cell. The film only relaxes about the defect, and isn't melted or annealed with it, so an impurity that was there during growth may be bonded otherwise. The search can move the defect by a bond or more, and to another place at each charge. Our plane-wave PAW DFT code relaxed each charge at fixed volume and spin, first in r²SCAN (500 eV) from distorted starts and from the neighbouring charges' structures, and then in HSE06 (450 eV) from the best of those, at the k-point (¼, ¼, ¼), with Γ too for the band edges. Spin–orbit coupling and zero-point motion are left out. Charged cells have Kumagai and Oba's correction, and vertical levels that of Gake et al., both in our own code, with the film's dielectric constants from perturbation theory in r²SCAN, at Γ in one to three of its cells.", "known_error": "In our tests, mostly on vacancies, H and main-group guests in oxides and nitrides, a site's thermodynamic level in HSE06 moved by 0.05 eV in VASP at the same structures (root mean square), by 0.2 in a cell four times as large, and by 0.2 with 60% more starts, which moved a mean of six sites by 0.1. Most hardly moved, and a few by 1 eV or more. Those starts moved HSE06's vertical levels by 0.4 eV, and formation energies in both HSE06 and r²SCAN by 0.2, apart from two sites in Si₃N₄. Where we compared them, HSE06's gaps of such cells lay from about 1.5 eV under measured ones (SiO₂ and AlN) to about 1 over (Nb₂O₅), so whether a level near an edge is in a real film's gap isn't settled.", "check_against_measurements": "In HSE06, eleven vertical levels in amorphous oxides were 0.9 eV from measured absorption, photoemission and detrapping energies (root mean square), which misses our bar of 0.6, though an absorption also has the attraction that these leave out. The error in a change was 1.2 eV, against 2.1 for predicting none. HSE06's thermodynamic levels in two silicate glasses failed against redox potentials in melts: under 80% of pairs were in order, and changes were worse than predicting none. A melt compensates each charge and these cells don't, and the errors follow the defect's charge, by about 1 eV for each unit.", "definitions": "A level is the Fermi level at which two relaxed charges are equal in energy, whatever barrier lies between them. A vertical level keeps the atoms of its first charge, and has no attraction between electron and hole. Each method's edges are its own highest filled and lowest empty levels of the same cell with nothing added. They can be tail states, and they and the film's own traps can lie on the miscoordinated atoms that a fast quench leaves. U is the level at which a charge gains an electron less that at which it loses one. It is given only at sites where every carrier is on or beside the defect, so its mean needn't be the difference of the mean levels. A carrier counts as spread if under about half of it lies in a sphere of 15 atoms' volume. So small a cell can't hold a shallow, hydrogen-like state. A state with no unpaired electron is spin-restricted. Each method has its own state of each charge, which is the lowest that it found, except that one with a spread carrier has to be 0.7 eV lower to count, and one with a carrier trapped elsewhere 0.5 eV. Charges that weren't tried can be lower, as the film itself can trap further carriers. A bond is any contact within 0.45 Å of the covalent radii's sum that no third atom bridges at over 80°. Formation energies have the Fermi level at the method's own valence edge, and exchange atoms with Cl₂ molecules. They leave out what the glass itself gained, where undoing the defect shows a gain. An atom's spin or share is that in its Voronoi cell.", "charges_tried": ["+1", "0", "−1"], "site": "4 of 6", "place_angstrom": [6.42, 5.98, 2.78], "the_host_cells_atoms_by_number_of_bonds_in_r2scan": {"In": {"5": 16, "6": 25, "7": 1}, "O": {"3": 15, "4": 48}}, "structure_before_relaxing_made_from_the_r2scan_host": {"lattice_angstrom": [[11.065, -0.025, -0.082], [-0.024, 11.405, -0.085], [-0.082, -0.088, 11.053]], "positions_angstrom": {"In1": [8.84, 1.53, 5.08], "In2": [5.05, 3.74, 8.71], "In3": [10.46, 8.5, 9.75], "In4": [7.04, 4.01, 0.15], "In5": [0.55, 2.25, 2.66], "In6": [8.77, 4.31, 2.78], "In7": [9.03, 1.55, -0.04], "In8": [5.13, 9.48, 7.34], "In9": [0.95, 8.67, 1.76], "In10": [2.78, 7.56, 5.02], "In11": [10.3, 5.1, -0.12], "In12": [3.5, 0.3, 2.47], "In13": [4.04, 6.33, 2.35], "In14": [6.45, 11.08, 4.79], "In15": [0.79, 10.84, 4.86], "In16": [10.57, 0.5, 8.07], "In17": [8.68, 9.42, 6.64], "In18": [0.68, 5.56, 2.95], "In19": [6.05, 3.69, 5.42], "In20": [9.14, 5.66, 5.47], "In21": [1.12, 0.3, 11.08], "In22": [3.44, 1.23, 5.98], "In23": [7.94, 6.73, 8.48], "In24": [7.13, 9.77, 10.16], "In25": [9.36, 10.49, 2.14], "In26": [3.61, 3.4, 1.03], "In27": [8.83, 3.24, 8.22], "In28": [1.51, 9.59, 7.67], "In29": [0.26, 3.2, 5.63], "In30": [6.09, 9.17, 1.9], "In31": [4.16, 6.69, 7.74], "In32": [2.34, 1.89, 8.66], "In33": [6.37, 7.32, 4.93], "In34": [6.74, 1.19, 2.37], "In35": [3.03, 4.42, 5.59], "In36": [4.85, 0.81, 10.42], "In37": [8.91, 7.4, 1.44], "In38": [6.61, 1.07, 7.85], "In39": [2.28, 6.29, -0.33], "In40": [5.52, 6.6, 10.56], "In41": [0.46, 5.95, 7.73], "In42": [3.27, 9.35, 10.58], "O43": [2.46, 5.11, 1.43], "O44": [6.79, 9.26, 5.71], "O45": [5.92, 10.83, 8.83], "O46": [1.77, 0.32, 7.19], "O47": [2.2, 1.81, 1.49], "O48": [1.46, 8.16, 10.7], "O49": [3.85, 5.66, 9.51], "O50": [8.24, 0.14, 3.56], "O51": [5.25, 4.88, 1.05], "O52": [11.07, 9.81, 3.15], "O53": [3.38, 8.84, 8.47], "O54": [11.06, 6.64, 1.18], "O55": [1.44, 3.82, 3.94], "O56": [8.21, 5.45, 1.16], "O57": [10.47, 10.43, 6.42], "O58": [7.01, 3.02, 7.22], "O59": [8.24, 7.32, 6.39], "O60": [6.63, 5.13, 9.47], "O61": [3.58, 2.87, 10.08], "O62": [9.71, 6.15, 3.46], "O63": [7.8, 11.31, 0.62], "O64": [2.48, 11.9, 4.15], "O65": [3.86, 5.81, 4.33], "O66": [0.76, 5.15, 9.63], "O67": [1.99, 7.34, 3.07], "O68": [10.56, 0.79, 1.21], "O69": [7.02, 8.07, 0.27], "O70": [0.31, 10.41, 9.38], "O71": [11.19, 5.28, 5.73], "O72": [10.65, 3.9, 1.74], "O73": [10.04, 2.18, 6.87], "O74": [2.97, 0.06, 9.98], "O75": [0.15, 7.96, 7.95], "O76": [4.93, 11.21, 6.18], "O77": [8.68, 1.02, 8.98], "O78": [7.92, 2.69, 1.58], "O79": [5.33, 7.76, 3.17], "O80": [5.12, 10.16, 11.28], "O81": [4.01, 7.57, 0.57], "O82": [4.88, 1.68, 1.44], "O83": [0.49, 1.75, 9.63], "O84": [9.27, 5.19, 7.66], "O85": [5.41, 10.93, 2.96], "O86": [4.22, 2.85, 4.88], "O87": [8.98, 3.46, 10.27], "O88": [7.91, 0.17, 6.43], "O89": [4.85, 4.81, 6.9], "O90": [4.44, 1.85, 7.85], "O91": [9.27, 6.75, 10.09], "O92": [8.03, 8.84, 2.69], "O93": [10.06, 9.13, 0.68], "O94": [2.37, 6.24, 6.73], "O95": [9.25, 3.55, 4.64], "O96": [10.9, 1.33, 4.36], "O97": [4.63, 7.86, 6.05], "O98": [5.95, 7.7, 8.6], "O99": [6.3, 2.27, 9.95], "O100": [6.77, 1.96, 4.41], "O101": [7.1, 5.35, 4.65], "O102": [8.53, 9.07, 8.74], "O103": [2.01, 3.03, 6.82], "O104": [2.29, 10.34, 1.26], "O105": [1.96, 9.29, 5.66], "Cl106": [6.42, 5.98, 2.78]}}, "gap_in_hse06_ev": 2.11, "gap_in_r2scan_ev": 1.12, "levels": [{"charges": "+1/0", "above_valence_edge_in_hse06_ev": 1.12, "below_conduction_edge_in_hse06_ev": 0.99, "above_valence_edge_in_r2scan_ev": 0.31}, {"charges": "0/−1", "above_valence_edge_in_hse06_ev": 0.85, "below_conduction_edge_in_hse06_ev": 1.26, "above_valence_edge_in_r2scan_ev": 0.21}, {"charges": "+1/−1", "above_valence_edge_in_hse06_ev": 0.99, "below_conduction_edge_in_hse06_ev": 1.12, "above_valence_edge_in_r2scan_ev": 0.26}], "vertical_levels": [{"from_charge": "0", "to_charge": "−1", "above_valence_edge_in_hse06_ev": 2.3, "below_conduction_edge_in_hse06_ev": -0.19, "notes_on_hse06": ["Here it lies within the conduction band."]}], "u_by_charge_in_hse06_ev": {"0": -0.27}, "gained_by_the_glass_itself_in_hse06_ev": 0.28, "gained_by_the_glass_itself_in_r2scan_ev": 0.48, "states_in_hse06": [{"charge": "+1", "unpaired_electrons": 0, "carriers": "on or beside the defect", "lowest_of_the_charges_tried_at_fermi_levels": "below 0.99 eV", "formation_energy_in_hse06_ev": -0.36, "formation_energy_in_r2scan_ev": 0.19, "correction_included_in_hse06_ev": 0.33, "bonds_of_the_added_Cl": "O at 1.66, In at 2.70 Å", "new_bonds_between_anions": ["O51–Cl106 at 1.66 Å"], "other_minima": [{"uncorrected_energy_over_this_in_hse06_ev": 0.55, "unpaired_electrons": 2, "carriers": "some trapped elsewhere in the film"}], "unpaired_electrons_tried_in_either_method": [0, 2], "starts": {"HSE06": 4, "r²SCAN": 27}, "largest_force_ev_per_angstrom": 0.026, "relaxed_positions_of_atoms_that_moved_over_0.15_angstrom": {"In1": [8.84, 1.67, 5.19], "In2": [4.84, 3.7, 8.75], "In4": [7.18, 4.05, -0.16], "In5": [0.36, 2.27, 2.72], "In6": [8.51, 4.22, 2.77], "In7": [8.79, 1.52, -0.01], "In8": [5.27, 9.36, 7.53], "In9": [0.62, 8.73, 1.83], "In10": [1.8, 7.25, 5.09], "In11": [10.15, 5.28, -0.01], "In12": [3.46, 0.2, 2.35], "In13": [3.76, 6.81, 2.55], "In14": [6.83, 10.56, 4.69], "In16": [10.38, 0.16, 8.25], "In17": [9.05, 9.25, 6.62], "In19": [6.19, 3.76, 5.76], "In20": [9.28, 5.7, 5.36], "In21": [1.03, 0.43, 11.08], "In22": [3.78, 0.97, 5.9], "In23": [7.81, 6.51, 8.13], "In24": [7.5, 9.62, 10.1], "In25": [9.2, 10.69, 2.13], "In26": [3.28, 3.3, 0.87], "In27": [9.23, 3.01, 8.2], "In28": [1.72, 9.62, 7.63], "In29": [0.31, 3.14, 5.77], "In30": [5.98, 9.42, 1.9], "In31": [3.76, 6.53, 7.47], "In32": [2.34, 1.73, 8.54], "In33": [6.36, 7.17, 4.89], "In34": [6.4, 1.64, 2.73], "In35": [3.12, 4.13, 5.34], "In36": [5.01, 0.68, 10.53], "In37": [8.56, 7.46, 1.86], "In38": [6.68, 0.89, 7.76], "In40": [5.54, 6.86, 10.37], "In41": [0.2, 6.03, 8.06], "In42": [2.99, 9.42, 10.65], "O44": [7.23, 8.84, 5.76], "O45": [6.03, 10.79, 9.04], "O46": [2.22, 0.17, 7.12], "O47": [1.99, 1.82, 1.53], "O48": [1.34, 8.04, 10.97], "O49": [3.91, 5.86, 9.4], "O50": [8.08, 0.55, 3.57], "O51": [5.24, 4.78, 0.68], "O52": [10.82, 9.89, 3.23], "O53": [3.5, 8.85, 8.64], "O54": [10.57, 6.73, 1.56], "O57": [10.78, 10.32, 6.51], "O58": [7.5, 2.68, 6.94], "O59": [9.33, 7.19, 6.84], "O60": [6.53, 5.22, 9.3], "O61": [3.22, 3.12, 9.89], "O62": [8.07, 6.25, 3.64], "O63": [7.65, 11.2, 0.55], "O64": [2.62, 11.78, 4.13], "O65": [3.5, 5.96, 4.46], "O66": [0.73, 5.18, 9.93], "O67": [1.86, 7.48, 2.94], "O68": [10.39, 0.87, 1.19], "O69": [6.96, 8.16, 0.45], "O70": [0.58, 10.36, 9.49], "O71": [11.09, 6.25, 4.55], "O72": [10.51, 3.97, 1.83], "O73": [10.22, 1.8, 6.85], "O74": [3.02, 0.25, 10.08], "O75": [0.68, 7.96, 8.25], "O76": [5.35, 11.0, 6.21], "O78": [7.72, 2.68, 1.4], "O79": [5.36, 7.91, 3.21], "O80": [4.61, 10.33, 11.7], "O82": [4.7, 1.79, 1.44], "O83": [0.42, 1.66, 9.46], "O84": [10.19, 4.52, 7.08], "O85": [5.45, 11.17, 3.17], "O86": [4.58, 2.66, 4.86], "O88": [8.09, -0.02, 6.32], "O89": [4.63, 4.65, 6.9], "O90": [4.66, 1.8, 7.75], "O91": [9.44, 6.59, 9.52], "O92": [7.83, 9.23, 2.9], "O93": [9.75, 9.11, 0.65], "O94": [1.95, 5.9, 6.76], "O95": [9.59, 3.69, 4.58], "O97": [4.85, 7.74, 6.31], "O98": [6.48, 8.02, 8.8], "O99": [6.14, 2.35, 9.91], "O100": [7.13, 3.11, 4.02], "O101": [7.19, 5.63, 6.16], "O102": [9.03, 9.61, 8.72], "O103": [2.13, 2.88, 6.7], "O104": [1.96, 10.41, 1.26], "Cl106": [5.46, 4.73, 2.33]}}, {"charge": "0", "unpaired_electrons": 1, "carriers": "on or beside the defect", "formation_energy_in_hse06_ev": 0.77, "formation_energy_in_r2scan_ev": 0.5, "bonds_of_the_added_Cl": "In at 2.62 Å", "atoms_with_most_spin": [{"atom": "O51", "spin": 0.71, "from_the_added_atom_angstrom": 2.4, "bonds": "In at 2.16, In at 2.28, In at 2.37 Å"}, {"atom": "Cl106", "spin": 0.23}], "other_minima": [{"uncorrected_energy_over_this_in_hse06_ev": 0.09, "unpaired_electrons": 1, "carriers": "some trapped elsewhere in the film"}], "unpaired_electrons_tried_in_either_method": [1], "starts": {"HSE06": 3, "r²SCAN": 27}, "largest_force_ev_per_angstrom": 0.023, "relaxed_positions_of_atoms_that_moved_over_0.15_angstrom": {"In2": [5.04, 3.58, 8.69], "In4": [7.1, 4.04, -0.05], "In6": [8.52, 4.21, 2.8], "In7": [8.76, 1.52, -0.02], "In8": [5.23, 9.29, 7.58], "In9": [0.66, 8.7, 1.81], "In10": [1.77, 7.25, 5.11], "In11": [10.14, 5.25, -0.01], "In12": [3.46, 0.2, 2.33], "In13": [3.8, 6.68, 2.58], "In14": [6.83, 10.53, 4.69], "In16": [10.42, 0.24, 8.21], "In17": [9.12, 9.17, 6.66], "In18": [0.76, 5.47, 2.85], "In19": [6.22, 3.72, 5.72], "In20": [9.29, 5.68, 5.37], "In21": [1.06, 0.48, 11.05], "In22": [3.79, 0.85, 5.9], "In23": [7.78, 6.46, 8.15], "In24": [7.46, 9.56, 10.11], "In25": [9.21, 10.65, 2.07], "In26": [3.45, 3.36, 0.86], "In27": [9.11, 3.05, 8.2], "In28": [1.71, 9.64, 7.65], "In29": [0.31, 3.18, 5.8], "In30": [5.95, 9.35, 1.93], "In31": [3.77, 6.39, 7.38], "In32": [2.42, 1.76, 8.52], "In33": [6.41, 7.15, 4.87], "In34": [6.42, 1.59, 2.76], "In35": [3.17, 4.0, 5.23], "In36": [5.01, 0.64, 10.55], "In37": [8.57, 7.43, 1.85], "In38": [6.68, 0.85, 7.78], "In40": [5.51, 6.78, 10.41], "In41": [0.16, 6.07, 8.11], "In42": [3.0, 9.41, 10.67], "O44": [7.32, 8.82, 5.73], "O45": [6.02, 10.74, 9.04], "O46": [2.16, 0.19, 7.1], "O47": [2.06, 1.87, 1.48], "O48": [1.33, 8.04, 10.92], "O49": [3.87, 5.94, 9.36], "O50": [8.11, 0.43, 3.5], "O51": [5.16, 4.82, 0.48], "O52": [10.83, 9.86, 3.19], "O53": [3.45, 8.91, 8.65], "O54": [10.59, 6.72, 1.55], "O57": [10.7, 10.4, 6.45], "O58": [7.2, 2.87, 7.33], "O59": [9.29, 7.13, 6.86], "O60": [6.54, 5.16, 9.3], "O61": [3.36, 3.12, 9.87], "O62": [8.12, 6.23, 3.65], "O63": [7.67, 11.18, 0.51], "O64": [2.62, 11.75, 4.11], "O65": [3.38, 5.93, 4.54], "O66": [0.73, 5.2, 9.94], "O67": [1.9, 7.47, 2.94], "O68": [10.4, 0.88, 1.14], "O69": [6.94, 8.12, 0.45], "O70": [0.53, 10.41, 9.48], "O71": [11.08, 6.27, 4.53], "O72": [10.52, 3.97, 1.83], "O73": [10.12, 1.87, 6.81], "O74": [3.03, 0.23, 10.08], "O75": [0.49, 8.06, 8.15], "O76": [5.32, 10.87, 6.21], "O78": [7.73, 2.67, 1.48], "O79": [5.33, 7.89, 3.27], "O80": [4.62, 10.31, 11.72], "O83": [0.49, 1.71, 9.4], "O84": [10.17, 4.53, 7.11], "O85": [5.45, 11.12, 3.19], "O86": [4.63, 2.52, 4.87], "O88": [7.98, 0.13, 6.26], "O89": [4.62, 4.54, 6.86], "O90": [4.62, 1.67, 7.79], "O91": [9.43, 6.58, 9.53], "O92": [7.83, 9.17, 2.86], "O93": [9.74, 9.08, 0.64], "O94": [1.86, 5.98, 6.83], "O95": [9.65, 3.72, 4.56], "O97": [4.91, 7.67, 6.33], "O98": [6.46, 7.98, 8.83], "O100": [7.3, 2.87, 4.18], "O101": [7.19, 5.59, 6.14], "O102": [8.98, 9.6, 8.71], "O103": [2.13, 2.9, 6.68], "O104": [1.96, 10.42, 1.25], "Cl106": [5.48, 4.68, 2.8]}}, {"charge": "−1", "unpaired_electrons": 0, "lowest_of_the_charges_tried_at_fermi_levels": "above 0.99 eV", "formation_energy_in_hse06_ev": 1.62, "formation_energy_in_r2scan_ev": 0.7, "correction_included_in_hse06_ev": -0.11, "bonds_of_the_added_Cl": "In at 2.67, In at 2.71, In at 2.89 Å", "unpaired_electrons_tried_in_either_method": [0], "starts": {"HSE06": 2, "r²SCAN": 17}, "largest_force_ev_per_angstrom": 0.018, "relaxed_positions_of_atoms_that_moved_over_0.15_angstrom": {"In2": [5.16, 3.51, 8.67], "In6": [8.55, 4.21, 2.84], "In7": [8.7, 1.54, -0.03], "In8": [5.24, 9.22, 7.59], "In9": [0.68, 8.71, 1.83], "In10": [1.76, 7.26, 5.13], "In11": [10.13, 5.23, 0.02], "In12": [3.47, 0.25, 2.32], "In13": [3.82, 6.64, 2.6], "In14": [6.85, 10.45, 4.66], "In16": [10.46, 0.28, 8.21], "In17": [9.09, 9.2, 6.69], "In18": [0.79, 5.47, 2.87], "In19": [6.24, 3.72, 5.69], "In20": [9.32, 5.72, 5.41], "In21": [1.08, 0.52, 11.04], "In22": [3.83, 0.76, 5.89], "In23": [7.79, 6.46, 8.18], "In24": [7.43, 9.51, 10.13], "In25": [9.22, 10.65, 2.05], "In26": [3.59, 3.44, 0.81], "In27": [9.07, 3.06, 8.22], "In28": [1.71, 9.66, 7.66], "In29": [0.31, 3.22, 5.82], "In30": [5.92, 9.31, 1.92], "In31": [3.75, 6.3, 7.36], "In32": [2.46, 1.78, 8.5], "In33": [6.41, 7.08, 4.87], "In34": [6.43, 1.57, 2.81], "In35": [3.21, 3.93, 5.18], "In36": [5.02, 0.63, 10.53], "In37": [8.59, 7.43, 1.87], "In38": [6.72, 0.78, 7.76], "In41": [0.15, 6.09, 8.15], "In42": [3.01, 9.42, 10.69], "O44": [7.32, 8.76, 5.74], "O45": [6.03, 10.71, 9.05], "O46": [2.16, 0.2, 7.08], "O47": [2.11, 1.93, 1.46], "O48": [1.33, 8.08, 10.94], "O49": [3.81, 6.04, 9.35], "O50": [8.13, 0.38, 3.51], "O51": [5.18, 4.86, 0.51], "O52": [10.83, 9.87, 3.2], "O53": [3.44, 8.98, 8.66], "O54": [10.62, 6.72, 1.56], "O57": [10.72, 10.4, 6.47], "O58": [7.16, 2.83, 7.35], "O59": [9.32, 7.16, 6.9], "O60": [6.58, 5.11, 9.27], "O61": [3.45, 3.1, 9.82], "O62": [8.18, 6.26, 3.68], "O63": [7.68, 11.17, 0.51], "O64": [2.63, 11.73, 4.1], "O65": [3.29, 5.89, 4.54], "O66": [0.73, 5.2, 9.98], "O67": [1.92, 7.49, 2.95], "O68": [10.4, 0.91, 1.13], "O69": [6.92, 8.07, 0.48], "O70": [0.52, 10.44, 9.49], "O71": [11.08, 6.28, 4.53], "O72": [10.54, 3.98, 1.85], "O73": [10.1, 1.89, 6.81], "O74": [3.03, 0.24, 10.09], "O75": [0.52, 8.08, 8.2], "O76": [5.35, 10.8, 6.21], "O78": [7.73, 2.68, 1.54], "O79": [5.3, 7.9, 3.31], "O80": [4.63, 10.33, 11.73], "O83": [0.53, 1.74, 9.38], "O84": [10.15, 4.54, 7.16], "O85": [5.45, 11.1, 3.2], "O86": [4.65, 2.43, 4.87], "O88": [8.03, 0.03, 6.27], "O89": [4.63, 4.47, 6.85], "O90": [4.66, 1.6, 7.79], "O91": [9.44, 6.58, 9.57], "O92": [7.82, 9.17, 2.86], "O93": [9.74, 9.07, 0.67], "O94": [1.81, 5.99, 6.85], "O95": [9.66, 3.75, 4.59], "O97": [4.9, 7.6, 6.34], "O98": [6.44, 7.93, 8.86], "O100": [7.37, 2.77, 4.25], "O101": [7.23, 5.57, 6.18], "O102": [8.96, 9.58, 8.75], "O103": [2.13, 2.93, 6.68], "O104": [1.96, 10.46, 1.25], "Cl106": [5.61, 4.8, 3.29]}}]}